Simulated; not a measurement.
{"formula": "ZrTaCo2Ir2Zn2", "space_group": "P-4m2", "property": "altermagnetism and spin splitting", "method": {"name": "r²SCAN", "program": "The DFT code and BoltzTraP2 26.3.1", "known_error": "Its classing of a given order agreed with a second analysis for all 137 antiferromagnets in our tests, and r²SCAN overstated the largest splitting by 40% in the one metal that we set against photoemission (Yang et al., arXiv:2405.12575)."}, "notes": ["In the calculated order, spins are opposed in all of the Co–Co pairs at 4.26 Å and in none at 4.35 Å. The real crystal's pattern can be another.", "The remaining notes are on the crystal's structure and ground state.", "r²SCAN puts the magnetic metals Cr, Fe and Co too low in energy beside many of their compounds, so one that has been made can seem unstable, most of all where that element is among its competing phases.", "r²SCAN can give a metal moments that are too large, or that the real one lacks, and can choose the wrong order."], "values": {"is_altermagnet": true, "largest_spin_moment_within_a_sphere_μB": 1.39, "wave_type": "d", "mean_splitting_in_the_top_1_eV_of_filled_states_eV": 0.045, "mean_splitting_in_the_bottom_1_eV_of_empty_states_eV": 0.12, "largest_splitting_in_those_filled_states_eV": 0.391, "largest_spin_polarisation_of_a_current_percent": 10, "is_clearly_below_other_sorts_of_order": false, "best_other_order_less_best_altermagnet_meV_per_magnetic_atom": 1.1}, "structure": {"cell": {"a": 4.346, "c": 6.149}, "sites": [["Zr", "1a", 0, 0, 0], ["Ta", "1c", 0.5, 0.5, 0.5], ["Co", "2g", 0, 0.5, 0.2597], ["Ir", "2g", 0, 0.5, 0.7391], ["Zn", "1b", 0.5, 0.5, 0], ["Zn", "1d", 0, 0, 0.5]], "relaxed_in": "r²SCAN", "starting_structure": "a calculated one from the Open Quantum Materials Database"}, "ground_state": {"method": "r²SCAN", "program": "dft", "energy_above_hull_meV_per_atom": 38, "magnetic_order": "antiferromagnetic"}, "notes_on_the_results": {"notes": ["It is an altermagnet, of d-wave type. No translation or inversion takes one spin's atoms to the other's, but a fourfold rotoinversion does. So the two spins' bands are split, with a sign that changes across two surfaces through Γ. Of the orders that were searched, the best that isn't an altermagnet lies within 4 meV per Co of it, which is too close to rank. That compares the best order of each sort on the structure and k-points of the search's rougher runs, and so leaves out what each gains by relaxing. The two oppose about the same shares of the near pairs of spins, so a list of orders by those shares may show them as one. An order that alternates from cell to cell is no altermagnet. For each of the 5 distinct ways to double the cell, the one that is most like this order was also run, with no atom moved from this order's own relaxed structure. The lowest of those, which alternates across the (110) planes, lies within 4 meV per Co of it, which is too close to rank. The energy that is given for the best other order counts the lowest of the doubled cells too.", "The splittings leave out spin–orbit coupling, and are between each band and the same band of the other spin at its k-point. A mean splitting is over a mesh of 1,009 k-points that is skewed to keep off the planes where symmetry allows no splitting. The largest splitting found in the top 1 eV of the filled states is 0.39 eV, between −0.08 and +0.31 eV from the Fermi level, at a point near k = (0.5, 0, 0.14). Bands are paired in order of energy, which understates a splitting where they cross. By BoltzTraP2, at 300 K and with one relaxation time for both spins, a current is polarised by up to 10%, one way along [0 1 0] and the other way along [1 0 0]. Here k is in the reciprocal axes of the conventional cell."]}, "run_times": {"this_property": ["r²SCAN single point with band energies (8 atoms, 720 k-points, bands at 504 k-points, spin-polarised): 57 s on 16 vCPUs (Intel Xeon).", "BoltzTraP2, band interpolation and Boltzmann transport for one spin (8 atoms, 5 bands, 288 irreducible k-points): 4 s on 16 vCPUs (AMD EPYC).", "r²SCAN single point (8 atoms, 432 k-points, spin-polarised): 27 s on 4 vCPUs (AMD EPYC).", "r²SCAN single point, 5 runs (16 atoms, spin-polarised): from 20 s to 2.0 min (both of those: 216 k-points) on 16 vCPUs (Intel Xeon), summing to 4.7 min.", "Together these used 94 vCPU-minutes."]}}